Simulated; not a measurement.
{"formula": "Bi2O3", "space_group": "P2_1/c", "property": "quasiparticle band gap", "method": {"name": "G₀W₀ from r²SCAN, without phonons or spin–orbit coupling, but for the values that name the coupling", "program": "dft", "known_error": "In our tests on nine simple compounds of Tl, Pb or Bi, G₀W₀ from r²SCAN was 0.3 eV too wide on average with spin–orbit coupling."}, "notes": ["For the gap with spin–orbit coupling, each band edge is moved as the coupling moves it in r²SCAN.", "The DFT code gives the quasiparticle levels, and our own scripts extrapolate them in plane waves and k-points and interpolate them onto a denser mesh of k-points.", "Coordinates of k are in the reciprocal axes of the conventional cell."], "structure": {"cell": {"a": 5.869, "b": 8.224, "c": 7.514, "beta": 112.92}, "sites": [["Bi", "4e", 0.0239, 0.1822, 0.3624], ["Bi", "4e", 0.4588, 0.5418, 0.723], ["O", "4e", 0.2321, 0.5287, 0.991], ["O", "4e", 0.265, 0.5478, 0.373], ["O", "4e", 0.2771, 0.1964, 0.2086]], "relaxed_in": "r²SCAN", "starting_structure": "a measured one from the Crystallography Open Database"}, "values": {"band_gap_eV": 3.59, "gap_type": "indirect", "valence_top_at": "near k = (0.14, 0, −0.53)", "conduction_bottom_at": "Γ", "least_direct_gap_eV": 3.75, "least_direct_gap_at": "near k = (0.27, 0, 0.28)", "numerical_error_eV": 0.08, "quasiparticle_weight_at_valence_top": 0.76, "quasiparticle_weight_at_conduction_bottom": 0.81, "gap_between_the_same_states_in_r²SCAN_eV": 2.77, "gap_between_the_same_states_with_bare_exchange_eV": 9.6, "band_gap_with_spin_orbit_eV": 3.27, "conduction_bottom_with_spin_orbit_at": "near k = (0.29, 0, 0.23)", "least_direct_gap_with_spin_orbit_eV": 3.41}, "measured": ["Measured: band gap 2.85 eV (α, monoclinic).", "Measured on Bi2O3 (β, tetragonal, P-421c): band gap 2.58 eV.", "Measured: band gap 2.8 eV (α, monoclinic)."], "ground_state": {"method": "r²SCAN", "program": "dft", "energy_above_hull_meV_per_atom": 0, "band_gap_eV": 2.76, "band_gap_with_spin_orbit_eV": 2.48, "magnetic_order": "none"}, "notes_on_the_results": {"notes": ["On 20 k-points, with the screening and the empty bands cut off at 100 eV, G₀W₀'s gap is an unconverged 3.24 eV. Extrapolating the mesh, from 8 and 20 points, changes that by −0.02 eV. Extrapolating the basis, by runs with harder PAW files and cutoffs of up to 260 eV on a coarser mesh, and by a remainder that is fitted to higher cutoffs in small cells, changes it by +0.36 eV. An edge lies between the mesh's points, where the correction is interpolated. The numerical error is about ±0.08 eV, mostly from the basis."]}, "run_times": {"this_property": ["G₀W₀@r²SCAN quasiparticle energies with their ground state, 4 runs (20 atoms): from 16 s (2 k-points, 854 bands, 100 eV screening cutoff) to 60 s (2 k-points, 1,735 bands, 165 eV screening cutoff) on 4 vCPUs (AMD EPYC), summing to 2.5 min.", "G₀W₀@r²SCAN quasiparticle energies with their ground state, 2 runs (20 atoms): 31 s (20 k-points, 854 bands, 100 eV screening cutoff) and 47 s (2 k-points, 3,308 bands, 260 eV screening cutoff) on 16 vCPUs (AMD EPYC).", "r²SCAN single point with band energies, 2 runs (20 atoms, 36 k-points): 15 s (bands at 8 k-points) and 15 s (bands at 4 k-points) on 4 vCPUs (AMD EPYC).", "r²SCAN+SOC single point with band energies (20 atoms, 36 k-points, with a search for the band edges over many further k-points): 23 s on 16 vCPUs (AMD EPYC).", "Together these used 39 vCPU-minutes."]}}